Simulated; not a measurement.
{"formula": "KYb3F10", "space_group": "Fm-3m", "property": "lattice thermal conductivity", "of": {"temperature_K": 300}, "method": {"name": "the phonons' Boltzmann equation with three-phonon, four-phonon and isotope scattering but none by spins, and wave-like tunnelling between branches, on forces from r²SCAN", "program": "The DFT code, phono3py 4.13 and FourPhonon 1.3, with our own scripts for the force constants", "known_error": "In our test of r²SCAN near 300 K on 44 crystals that are bonded in three dimensions, it lay typically 13% above single crystals' measured values and 50% above polycrystals', and one in ten was off by a factor of 2. None of those was a metal or a magnet, or held hydrogen."}, "notes": ["The conductivity is a mean over directions, for the perfect lattice as it is at 0 K, whether or not that survives to this temperature.", "The force constants were fitted to the forces in 28 randomly displaced supercells, with Born charges found by perturbation theory with PBEsol+U, on the crystal as relaxed in that, with a U of 5.4 eV on Yb.", "The forces are those of the ferromagnetic state that was calculated, at 0 K. Heat that the spins carry is left out, and so is their scattering of phonons. That scattering would lower the lattice's part, above all where the spins are disordered. In our test at 300 K, MnF₂, MnO and MnTe, and NiO and Fe₂O₃ with a U, came out at 0.7 to 1.4 times their measured conductivities, but Cr₂O₃ at 3.4 times.", "The strongest bonds set the cubic forces' share, which says little of a loosely held atom.", "The carriers' medians are weighted by the heat that each mode carries, and that of the free path needn't be the product of the other two. These medians follow whichever modes still carry the heat, so more scattering can raise them.", "Branches are counted from the lowest at each wavevector.", "The phonons' mesh has 125 wavevectors, and a listed mode's share of the heat is that of all its equivalent wavevectors together. The modes nearest Γ also stand for the longer waves that the mesh misses, so their shares, and those of the lowest frequencies, depend on the mesh.", "Tunnelling between branches is in the conductivity, and is left out of the shares of the heat and of the medians.", "An element's sites are numbered in the order in which the structure lists them.", "The heat capacity and the diffusivity too are the vibrations' alone.", "Wavevectors q are in the reciprocal axes of the conventional cell.", "The values leave out spin–orbit coupling.", "The remaining notes are on the crystal's structure and ground state.", "r²SCAN binds trivalent Yb too weakly, by about 0.6 eV for each Yb atom beyond its usual error, and divalent YbCl₂ by 0.4, in our tests against measurement. It also puts Yb's filled 4f levels too high, which narrows the gap of a compound of divalent Yb or closes it.", "Beside the open 4f shell of trivalent Ce, Eu or Yb, the gap in r²SCAN usually opens at the 4f levels, and was 4 to 8 times too narrow in our tests on five oxides.", "With spin–orbit coupling a gap in r²SCAN is usually too narrow, so it needn't be nearer the real one than the gap without.", "r²SCAN can choose the wrong magnetic order, or give one to a crystal that really has none."], "caution": "Some of these results are doubtful; see the notes after them.", "structure": {"cell": {"a": 11.385}, "sites": [["K", "8c", 0.25, 0.25, 0.25], ["Yb", "24e", 0.2597, 0, 0], ["F", "32f", 0.3877, 0.3877, 0.3877], ["F", "48h", 0, 0.1655, 0.1655]], "relaxed_in": "r²SCAN", "starting_structure": "a measured one from the Crystallography Open Database"}, "values": {"conductivity_W_per_m_K": 3.1, "isotopically_pure_conductivity_W_per_m_K": 3.1, "conductivity_in_100_nm_grains_W_per_m_K": 2.4, "frequency_below_which_heat_is_carried_in_100_nm_grains_cm-1": {"50%": 56, "90%": 144}, "percent_of_heat_by_the_lowest_three_branches_in_100_nm_grains": 60, "lattice_thermal_diffusivity_mm2_per_s": 1.1, "isochoric_heat_capacity_MJ_per_m3_K": 2.75, "heat_carriers": {"median_free_path_nm": 28, "median_speed_km_per_s": 2.4, "median_lifetime_ps": 9.7, "percent_of_heat_capacity_that_carries_half_the_heat": 0.59}, "frequency_below_which_heat_is_carried_cm-1": {"50%": 49, "90%": 126}, "percent_of_heat_by_frequency_cm-1": {"0 to 40": 28, "40 to 60": 42, "60 to 80": 13, "80 to 100": 3, "100 to 120": 3, "120 to 140": 3, "140 to 160": 1, "160 to 180": 1, "180 to 200": 1, "over 200": 5}, "percent_of_heat_by_branch": {"1": 25, "2": 28, "3": 13, "4": 13, "5": 1, "6": 5, "7 to 84": 15}, "modes_that_carry_the_most_heat": [{"branch": 3, "at": "q = (1/5, 1/5, 1/5)", "equivalent_wavevectors": 8, "frequency_cm-1": 50, "speed_km_per_s": 4.7, "lifetime_ps": 9.5, "percent_of_heat": 10.0}, {"branch": 2, "at": "q = (1/5, 1/5, 1/5)", "equivalent_wavevectors": 8, "frequency_cm-1": 26, "speed_km_per_s": 2.4, "lifetime_ps": 33, "percent_of_heat": 9.6}, {"branch": 1, "at": "q = (1/5, 1/5, 1/5)", "equivalent_wavevectors": 8, "frequency_cm-1": 26, "speed_km_per_s": 2.4, "lifetime_ps": 33, "percent_of_heat": 9.6}, {"branch": 4, "at": "q = (2/5, 0, 0)", "equivalent_wavevectors": 6, "frequency_cm-1": 56, "speed_km_per_s": 4.6, "lifetime_ps": 11, "percent_of_heat": 8.2}, {"branch": 2, "at": "q = (3/5, 1/5, 1/5)", "equivalent_wavevectors": 24, "frequency_cm-1": 51, "speed_km_per_s": 2.4, "lifetime_ps": 9.8, "percent_of_heat": 5.9}, {"branch": 1, "at": "q = (2/5, 2/5, 0)", "equivalent_wavevectors": 12, "frequency_cm-1": 42, "speed_km_per_s": 2.2, "lifetime_ps": 17, "percent_of_heat": 5.0}, {"branch": 1, "at": "q = (2/5, 0, 0)", "equivalent_wavevectors": 6, "frequency_cm-1": 31, "speed_km_per_s": 2.5, "lifetime_ps": 20, "percent_of_heat": 4.4}, {"branch": 2, "at": "q = (2/5, 0, 0)", "equivalent_wavevectors": 6, "frequency_cm-1": 31, "speed_km_per_s": 2.5, "lifetime_ps": 20, "percent_of_heat": 4.4}], "heat_capacity_weighted_anharmonic_linewidth_percent_of_frequency": 3.5, "cubic_forces_at_classical_thermal_displacements_percent_of_harmonic": 18, "four_phonon_percent_of_heat_carrying_phonons_scattering": 12, "tunnelling_percent_of_conductivity": 15}, "ground_state": {"method": "r²SCAN", "program": "dft", "energy_above_hull_meV_per_atom": 0, "magnetic_order": "ferromagnetic", "kind_of_order_is_decided_in_this_method": false}, "notes_on_the_results": {"notes": ["The conductivity would be 14% higher without four-phonon scattering, and unchanged in the relaxation-time approximation.", "Our own correction for the longest sound waves, which phono3py's mesh samples poorly, gives 18% of the conductivity.", "The grains' walls are taken to scatter every phonon. The conductivity in grains includes 0.45 W/(m K) of tunnelling, which was calculated again with the walls' scattering added to the modes' widths.", "Tunnelling isn't calculated again for the mean values without four-phonon scattering and with one isotope of each element, but is held at 0.45 W/(m K).", "By the fitted force constants, the lowest optical mode at Γ is 52 cm⁻¹, with 73% of its kinetic energy on Yb and 27% on F (24% on F2); and the lowest mode of the waves that double the cell, at X, is 51 cm⁻¹, moving the atoms mostly across the wavevector, with 74% of its kinetic energy on Yb and 26% on F (23% on F2). A mode can be low because its atoms are heavy, so these shares needn't show which atom is held most loosely.", "The fitted force constants give no imaginary phonon.", "Its stability wasn't tested further by a spectrum from frozen waves.", "The remaining notes are on the crystal's structure and ground state.", "The magnetic order is undecided, since the lowest states are too close to rank with confidence.", "The ground state's band edges weren't searched for again with spin–orbit coupling, so its gap with that may be too wide."]}, "run_times": {"this_property": ["Drawing of randomly displaced supercells: 2 s on 4 vCPUs (AMD EPYC).", "r²SCAN single point, 32 runs (spin-polarised): from 46 s (84 atoms, 4 k-points) to 8.8 min (140 atoms, 12 k-points) on 16 vCPUs, summing to 86 min.", "PBEsol+U single point, 3 runs (28 atoms, spin-polarised): from 18 s (3×3×3 k-mesh) to 40 s (5×5×5 k-mesh) on 4 vCPUs (AMD EPYC), summing to 79 s.", "PBEsol+U search for the lowest filling of the orbitals (28 atoms, 2×2×2 k-mesh, spin-polarised, light settings): 5.2 min on 4 vCPUs (AMD EPYC).", "PBEsol+U relaxation (28 atoms, 3×3×3 k-mesh, spin-polarised, 5 steps): 69 s on 4 vCPUs (AMD EPYC).", "PBEsol+U single point with band energies (28 atoms, 5×5×5 k-mesh, bands at 22 k-points, spin-polarised): 21 s on 16 vCPUs (AMD EPYC).", "PBEsol+U single point with band energies (28 atoms, 5×5×5 k-mesh, bands at 2 k-points, spin-polarised): 37 s on 4 vCPUs (AMD EPYC).", "PBEsol+U DFPT permittivity and Born charges with their ground state (28 atoms, 4×4×4 k-mesh, 4×4×4 k-mesh for the field's response in a reduced basis, spin-polarised): 5.3 min on 16 vCPUs (AMD EPYC).", "phono3py and FourPhonon, phonon Boltzmann transport with three-phonon scattering and randomly sampled four-phonon processes, after a fit of force constants to given forces (28 atoms, 125 three-phonon q-points): 77 s on 16 vCPUs (AMD EPYC).", "Together these used 25 vCPU-hours."]}}